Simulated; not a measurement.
{"formula": "Rb4H4Te2O10·10H2O", "space_group": "P-1", "property": "relaxed structure and formation energy", "method": {"name": "r²SCAN", "program": "dft", "known_error": "On oxides and halides in our tests, it missed measured formation enthalpies by 0.07 eV per atom and volumes by 1% on average. Its competing phases and elements may have used any of our builds. Put on one zero, their energies agreed within 0.13 meV per atom in nine of ten, but about one magnetic run in fifty ended in another state."}, "notes": ["A learned potential took the relaxation's first steps, and DFT finished it. No distortion of lower symmetry was looked for, except any that an order of spins or orbitals brings, so the crystal may be unstable against one.", "The values with spin–orbit coupling rest on a further run, with no atom moved. All the others leave it out.", "The hull is built from a list of measured and predicted phases of these elements, in the same method. Most of those were relaxed by a learned potential and then loosely by DFT, which in a few left the potential's cell as it was.", "The formation energy leaves out zero-point energy, which matters with so much hydrogen.", "A label such as Rb1 counts that element's sites, in the structure's order.", "The formation energy is relative to bcc Rb, H₂ molecules, trigonal Te and O₂ molecules.", "Our list of phases has no other structure of this formula, so none was compared.", "The gap in r²SCAN is typically 20 to 30% too narrow, by our tests."], "values": {"formation_energy_eV_per_atom": -1.208, "energy_above_hull_meV_per_atom": 0, "cohesive_energy_eV_per_atom": 3.62, "band_gap_eV": 4.04, "gap_is_direct": false, "least_direct_gap_eV": 4.05, "density_g_per_cm3": 2.96, "volume_Å3_per_atom": 10.55, "magnetic_order": "none", "formation_energy_with_spin_orbit_eV_per_atom": -1.205, "band_gap_with_spin_orbit_eV": 4.04, "least_direct_gap_with_spin_orbit_eV": 4.06, "dimensions_of_bonding": 3, "is_polar": false, "nearest_neighbours_Å": {"H–O": 0.97, "Te–O": 1.85, "Rb–O": 2.83}, "neighbours": {"Rb1": "10 O at 2.83 to 3.40 Å [2 more O at 3.96 to 4.00 Å]", "Rb2": "8 O at 2.87 to 3.20 Å [3 more O at 3.64 to 3.72 Å]", "H1, H3, H5, H6, H7 and H11": "1 O at 0.97 to 0.98 Å, facing 1 O at 1.80 to 1.92 Å (O–H···O 148 to 171°)", "H2, H4, H8, H9, H10 and H12": "1 O at 0.98 to 0.99 Å, facing 1 O at 1.70 to 1.75 Å (O–H···O 161 to 174°)", "Te": "6 O at 1.85 to 2.00 Å [TeO₆ octahedron, angles 78 to 100°]", "O1": "2 H at 0.98 and 0.99 Å (105° apart) and 1 Rb at 2.91 Å", "O2": "2 H at 1.70 and 1.71 Å (bonded to other atoms), 1 Te at 1.86 Å and 2 Rb at 3.37 and 3.40 Å", "O3": "2 H at 0.97 and 0.98 Å (105° apart)", "O4, O6 and O7": "2 H at 0.98 to 0.99 Å (105 to 108° apart) and 3 Rb at 2.87 to 3.28 Å", "O5": "1 H at 0.99 Å, 1 Te at 1.98 Å and 2 Rb at 2.97 and 3.23 Å", "O8": "3 H (1 at 1.70, 1 at 1.72 and 1 at 1.75 Å) (bonded to other atoms), 1 Te at 1.85 Å and 1 Rb at 3.14 Å", "O9": "2 Te at 1.98 and 2.00 Å (102° apart) and 2 Rb at 2.83 and 3.16 Å", "O10": "1 H at 0.98 Å, 1 Te at 1.99 Å and 1 Rb at 3.01 Å"}, "shortest_distances_of_other_pairs_Å": {"Rb–Rb": 3.72}, "lowest_mixture_of_other_formulas": [{"formula": "Rb2H4TeO6", "space_group": "C2/c", "share_of_atoms": 0.52, "formation_energy_eV_per_atom": -1.339, "structure_is_by_analogy": true}, {"formula": "H2O", "space_group": "Cmc2_1", "share_of_atoms": 0.48, "formation_energy_eV_per_atom": -1.045, "structure_is_from": "the Materials Project"}], "energy_above_that_mixture_meV_per_atom": -10}, "structure": {"cell": {"a": 7.071, "b": 8.3, "c": 9.348, "alpha": 101.89, "beta": 98.27, "gamma": 94.76}, "sites": [["Rb", "2i", 0.0564, 0.0434, 0.2056], ["Rb", "2i", 0.4406, 0.6328, 0.7095], ["H", "2i", 0.0047, 0.5579, 0.1834], ["H", "2i", 0.086, 0.8568, 0.5012], ["H", "2i", 0.0974, 0.4525, 0.3734], ["H", "2i", 0.1079, 0.3553, 0.696], ["H", "2i", 0.1781, 0.3326, 0.4739], ["H", "2i", 0.2089, 0.3654, 0.032], ["H", "2i", 0.2111, 0.6594, 0.0202], ["H", "2i", 0.2811, 0.2073, 0.9425], ["H", "2i", 0.3086, 0.642, 0.1752], ["H", "2i", 0.3329, 0.9345, 0.9133], ["H", "2i", 0.3612, 0.736, 0.41], ["H", "2i", 0.4103, 0.8862, 0.0624], ["Te", "2i", 0.368, 0.0718, 0.6105], ["O", "2i", 0.0797, 0.4648, 0.7473], ["O", "2i", 0.1486, 0.1772, 0.5803], ["O", "2i", 0.2091, 0.5877, 0.0903], ["O", "2i", 0.2142, 0.4113, 0.4147], ["O", "2i", 0.2176, 0.8497, 0.5513], ["O", "2i", 0.2157, 0.2474, 0.0266], ["O", "2i", 0.2983, 0.8649, 0.9816], ["O", "2i", 0.3812, 0.0749, 0.8107], ["O", "2i", 0.4048, 0.0526, 0.3997], ["O", "2i", 0.4578, 0.7175, 0.3448]], "relaxed_in": "r²SCAN", "before_relaxation": {"source": "a calculated one from the Materials Project", "space_group": "P-1", "cell": {"a": 7.156, "b": 8.434, "c": 9.455, "alpha": 101.95, "beta": 98.09, "gamma": 94.23}, "sites": [["Rb", "2i", 0.0611, 0.0382, 0.2039], ["Rb", "2i", 0.4393, 0.6316, 0.7078], ["H", "2i", 0.0039, 0.5546, 0.1849], ["H", "2i", 0.0866, 0.8582, 0.5012], ["H", "2i", 0.0972, 0.4507, 0.3723], ["H", "2i", 0.1094, 0.3575, 0.6943], ["H", "2i", 0.179, 0.3311, 0.4731], ["H", "2i", 0.2112, 0.3623, 0.0378], ["H", "2i", 0.2121, 0.6503, 0.0215], ["H", "2i", 0.283, 0.2041, 0.9459], ["H", "2i", 0.3076, 0.6366, 0.178], ["H", "2i", 0.3307, 0.9269, 0.9127], ["H", "2i", 0.3632, 0.74, 0.4093], ["H", "2i", 0.4117, 0.8819, 0.0622], ["Te", "2i", 0.3679, 0.0715, 0.6122], ["O", "2i", 0.0796, 0.4671, 0.7447], ["O", "2i", 0.1485, 0.1795, 0.5824], ["O", "2i", 0.2089, 0.5809, 0.0931], ["O", "2i", 0.2142, 0.4094, 0.4138], ["O", "2i", 0.2184, 0.8504, 0.5506], ["O", "2i", 0.2188, 0.2444, 0.0311], ["O", "2i", 0.2996, 0.8573, 0.9816], ["O", "2i", 0.3806, 0.0714, 0.8128], ["O", "2i", 0.4052, 0.055, 0.4006], ["O", "2i", 0.4564, 0.7193, 0.3408]]}}, "notes_on_the_results": {"notes": ["Through its 6 O, Te shares an edge with 1 Te. That count leaves out Rb.", "The relaxed crystal is itself among the listed phases, one from the Materials Project, and the Materials Project or the COD lists a sample in its space group.", "No moments survive from a start with parallel spins.", "The band gap is indirect, from a point near k = (−0.28, 0.18, 0.42) to Γ. The least direct gap lies at Γ. Here k is in the reciprocal axes of the conventional cell."]}, "run_times": {"relaxation_and_ground_state": ["The learned potential PET-MAD, first guess at the structure, which DFT may not use (50 atoms): 28 s on 4 vCPUs (AMD EPYC).", "r²SCAN single point, 2 runs (50 atoms): 7 s (12 k-points) and 12 s (24 k-points, spin-polarised) on 16 vCPUs (AMD EPYC).", "r²SCAN relaxation, 2 runs (50 atoms): 27 s (24 k-points, 9 steps) and 27 s (80 k-points, 2 steps) on 16 vCPUs (AMD EPYC).", "r²SCAN single point with band energies, 2 runs (50 atoms, 24 k-points): 12 s (bands at 22 k-points) and 28 s (bands at 107 k-points) on 16 vCPUs (AMD EPYC).", "r²SCAN+SOC single point with band energies (50 atoms, 12 k-points, bands at 14 k-points): 27 s on 16 vCPUs (AMD EPYC).", "Together these used 39 vCPU-minutes."]}}